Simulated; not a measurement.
{"formula": "ReCl3", "space_group": "R-3m", "property": "electric field gradients and quadrupole couplings", "method": {"name": "r²SCAN+rVV10", "program": "dft", "known_error": "In our tests on 74 crystals, 83 quadrupole couplings of various elements lay typically 10% from the measured ones, and within 25% four times in five, though small ones can be far off."}, "notes": ["The gradients are for atoms at rest. Vzz is the tensor's principal value of largest size. A coupling is the size of eQVzz/h, for the isotope's tabulated quadrupole moment Q (Stone, IAEA, INDC(NDS)-0833, 2021). A site's number counts its element's sites in the structure's order. The gradients are calculated with harder PAW data than usual, which can change the gradients at elements other than Re by about a tenth.", "Spin–orbit coupling is left out, which can move the gradients at and beside Re. In our tests it moved some heavy elements' by next to nothing, and Bi's in Bi₂Se₃ by over half."], "caution": "Some of these results are doubtful; see the notes after them.", "values": {"sites": {"Re": {"Vzz_1e21_V_per_m2": -14.3, "asymmetry": 0.52, "Vzz_axis": "towards a neighbouring Cl", "isotope": "187Re", "quadrupole_coupling_size_MHz": 672, "highest_NQR_line_MHz": 193}, "Cl1": {"Vzz_1e21_V_per_m2": 15.8, "asymmetry": 0.07, "isotope": "35Cl", "quadrupole_coupling_size_MHz": 31.3, "highest_NQR_line_MHz": 15.6}, "Cl2": {"Vzz_1e21_V_per_m2": -12.6, "asymmetry": 0.97, "isotope": "35Cl", "quadrupole_coupling_size_MHz": 24.9, "highest_NQR_line_MHz": 14.3}, "Cl3": {"Vzz_1e21_V_per_m2": -21.3, "asymmetry": 0.53, "isotope": "35Cl", "quadrupole_coupling_size_MHz": 42.1, "highest_NQR_line_MHz": 22.0}}}, "structure": {"cell": {"a": 10.215, "c": 20.3}, "sites": [["Re", "18h", 0.0787, 0.9213, 0.2742], ["Cl", "18h", 0.1059, 0.8941, 0.1657], ["Cl", "18h", 0.1059, 0.8941, 0.3887], ["Cl", "18h", 0.1569, 0.8431, 0.7235]], "relaxed_in": "r²SCAN+rVV10", "starting_structure": "a measured one from the Crystallography Open Database"}, "ground_state": {"method": "r²SCAN+rVV10", "program": "dft", "energy_above_hull_meV_per_atom": 0, "magnetic_order": "none"}, "notes_on_the_results": {"notes": ["By Löwdin's projections, Re's d orbitals hold 5.55 electrons, and dxy + dx²−y² − (dxz + dyz)/2 − dz² is +0.13, with z along the axis of Vzz. These counts move charge from anions to cations, so they compare only between sites with like neighbours, and to about 0.03 electron. A positive imbalance makes Vzz more positive, but uneven p orbitals, which aren't counted, often outweigh it.", "Where the asymmetry is near 1, Vzz's sign and axis say little.", "The remaining notes are on the crystal's structure and ground state.", "At its size, the gap in r²SCAN+rVV10 is typically 20 to 40% too narrow, by our tests, and can be under half the real one."]}, "run_times": {"this_property": ["r²SCAN+rVV10 single point with electric field gradients (24 atoms, 80 k-points, 800 eV cutoff): 34 s on 16 vCPUs (AMD EPYC).", "r²SCAN+rVV10 single point (24 atoms, 80 k-points): 17 s on 16 vCPUs (AMD EPYC).", "Together these used 14 vCPU-minutes."]}}